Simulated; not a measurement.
{"fragment": "Ir(MeCp)(chd)", "formula": "IrC12H15", "covered_by": "H*, 10 in the cell, or 5.5 a nm²", "abbreviations": {"MeCp": "methylcyclopentadienyl, C6H7", "chd": "1,3-cyclohexadiene, C6H8"}, "face": "Ir(211)", "about": "Part of a network of reactions for the thermal atomic layer deposition of Ir on itself. The slab was cut from the crystal at rev-vdW-DF2's lattice (a = 3.859 Å), and is 8.5 Å thick, with its lowest 50% of atoms held. It has (111) terraces three atoms wide, between (100) steps. In rev-vdW-DF2's tests of this slab with Cl, CO and an adatom, a finer k-mesh than the energies' moved an energy of adsorption by up to 0.008 eV (0.4%), a wider cell (where the site was the same) by 0.009 eV (0.5%), and more held layers by 0.02 eV (1.2%), where the percentages are of those energies' mean size.", "method": "Plane-wave PAW DFT in our DFT code. rev-vdW-DF2 made the structures and vibrations, from starts that learned potentials proposed, and r²SCAN+rVV10, optB88-vdW and RPBE are single points on those structures. optB88-vdW is close kin to rev-vdW-DF2, so their agreement shows little. RPBE has no dispersion, so it binds large fragments too weakly, to the slab and to each other. A star marks what is adsorbed. Energies are electronic, with no zero-point energy unless they say so. PET-MAD ran with D3 dispersion. The slab is Ir120, with its lowest 60 atoms held, in a cell of 1.82 nm² by 27.5 Å, with a dipole correction. Its k-mesh is 2×2 shifted for structures and 2×2 shifted for energies, which are extrapolated from a Gaussian smearing of 0.2 eV. Each energy had a search for lower electronic states. rev-vdW-DF2's also tested for a magnet, and the other methods have spin only where it found one. In a bond or a structure the slab's atoms are marked (s) and the layer's (l), and z is from the slab's highest atom under the layer alone. Atoms count as bonded within 1.22 times the sum of their covalent radii plus 0.1 Å, and hollows of different stacking aren't told apart. Wavenumbers are with the slab held still, so by the reduced mass the stretch of a bond to one of its atoms is too low, by up to about half where that atom is much the lighter. The layer is held still too, so the stretch of a heavy atom's bond to one of its light atoms can be several times too low. The layer's copies are spectators, and whatever the equation names is added to them. Every structure has that same count, which stay whole on the slab but are arranged anew, and its energy is taken against the layer alone, as its own search arranged it, which needn't be the lowest way. What is added can squeeze the spectators into the rest of a small cell, which can cost more than on a wide face at this coverage. Only a metal atom that is added, bare or in a complex, may bond to spectators, and not if one of its ligands is their like. Any other bond to one counts as another species, and so as another step. Whether such a layer would form, or last at a process's temperature, isn't tested here.", "the_layer_alone_in_rev-vdW-DF2": {"copies_by_their_bonds": {"H to 2 Ir": 10}}, "known_errors": ["Against 9 binding energies of H, O and small molecules on Ru, Rh and Ir, derived from measurements, the mean absolute error was 0.33 eV (29% of the mean size) in rev-vdW-DF2, 0.49 (43%) in r²SCAN+rVV10, 0.33 (29%) in optB88-vdW and 0.29 (25%) in RPBE. In rev-vdW-DF2, all of them were too strong. RPBE's error is mostly that of NH₃ and two alkanes, which it binds too weakly or not at all. In rev-vdW-DF2, 7 differences between them of over 0.2 eV (0.61 on average) were 25% off, and 100% had the right sign. So rev-vdW-DF2 missed our pass mark (0.2 eV and 25%, with differences under 50% off and 85% right in sign). Trends between faces are barely tested. No measured case had a halogen, a precursor or a large ligand, or was on Mo or a compound.", "In all 26 whole reactions that were checked against tabulated enthalpies (of metal halides, carbonyls and RuO₄), all four methods put the way from the gaseous precursor to the film too far uphill, by a mean 1.6 to 1.9 eV a molecule (47% to 57% of the mean size). Their spread doesn't show this error, and how it's shared among the steps is unknown.", "That check is of clean faces. Among spectators only two values were checked, water's binding among O on Ru and CO's barrier to burning among O on Rh (with 0.44 of a layer, against the measured 0.5), and the mean absolute error was 0.18 eV (20% of the mean size) in rev-vdW-DF2, 0.33 (37%) in r²SCAN+rVV10, 0.18 (21%) in optB88-vdW and 0.27 (30%) in RPBE. These are too few for a pass.", "A lower arrangement may exist. A fragment that is no step's reactant has seldom had such a start.", "Of 161 random states and tops on covered faces, a search twice as long from another seed found one lower by over 0.1 eV for 29 (18%), by 1.12 eV at most, and only a higher one for 25. It found one for 1 of the 2 that had none.", "In 14 random cases with no spin in the narrower cells, VASP's r²SCAN+rVV10 gave the saddles' heights over their two ends within 0.008 eV of this program's on average (1.0% of their mean size), and 0.04 eV at worst."], "search": "The learned potential PET-MAD relaxed 56 starts, and then 32 changes to the lowest. The starts brought the free molecule down onto the layer or into a hole in it, or took its poses from the clean face, so a lower form may lie behind a barrier. Some were set aside, as it broke up (2 starts). Another learned potential relaxed the lowest again. DFT relaxed 4 of the proposed structures.", "reaction": "Ir(MeCp)(chd)(g) → Ir(MeCp)(chd)*", "its_energy_eV": {"covered": {"rev-vdW-DF2": -3.56, "r²SCAN+rVV10": -4.19, "optB88-vdW": -3.42, "RPBE": -0.41, "range": "3.78 eV, 131% of their mean size (0.77 eV without RPBE)", "signs": "agree"}, "clean": {"rev-vdW-DF2": -4.9, "r²SCAN+rVV10": -5.58, "optB88-vdW": -4.77, "RPBE": -1.95}}, "rise_from_the_clean_face_eV": {"rev-vdW-DF2": 1.34, "r²SCAN+rVV10": 1.39, "optB88-vdW": 1.35, "RPBE": 1.55, "range": "0.21 eV, 15% of their mean size (0.05 eV without RPBE)", "signs": "agree"}, "entrance": "PET-MAD pressed the molecule through the layer onto the slab and lifted it off in several ways, and DFT relaxed only the highest point of the lowest one or two, with the height of its centre held and springs that keep its bonds from stretching far, which can raise it. A point whose layer then moved by over 0.8 Å is passed over, so the easiest way in may be lower. It lay 2.9 Å from the slab, and at -1.09 eV against the free molecule in rev-vdW-DF2. So no clear barrier over the gas was seen, but the potential may hide one further in. The layer moved by up to 0.6 Å in that relaxation, so a point further in may lie higher.", "in_rev-vdW-DF2": {"bonded": "Ir to 5 Ir; C to 1 Ir (×6)", "bonded_on_the_clean_face": "Ir to 5 Ir; C to 1 Ir (×7)", "bonds_to_the_slab_Å": {"Ir1–Ir(s)": [2.62, 2.63, 2.79, 2.82, 2.97], "C6–Ir(s)": [2.24], "C9–Ir(s)": [2.11], "C11–Ir(s)": [2.16], "C13–Ir(s)": [2.25], "C15–Ir(s)": [2.13], "C27–Ir(s)": [2.16]}, "own_bonds_Å": {"C2–C6": 1.51, "Ir1–C7": 2.23, "C6–C7": 1.53, "C7–C9": 1.52, "C9–C11": 1.52, "C6–C13": 1.45, "C11–C13": 1.47, "Ir1–C17": 2.35, "C15–C17": 1.47, "Ir1–C19": 2.17, "C17–C19": 1.42, "C19–C21": 1.52, "C21–C24": 1.53, "C15–C27": 1.5, "C24–C27": 1.52}, "bader_charge_e": -0.17, "bader_charges_e": {"Ir1": 0.2, "C2": 0.03, "C6": -0.06, "C7": -0.1, "C9": -0.1, "C11": -0.09, "C13": -0.1, "C15": -0.08, "C17": -0.09, "C19": -0.1, "C21": 0.05, "C24": 0.05, "C27": -0.09}, "work_function_eV": {"the_layer_alone": 5.71, "with_it": 4.58}, "wavenumbers_cm-1": "68 88 111 122 128 144 158 171 206 228 236 249 261 305 333 361 405 411 433 460 525 543 575 617 618 630 727 745 810 817 839 842 855 873 879 900 904 923 927 973 976 985 990 998 1008 1031 1055 1077 1085 1128 1143 1175 1181 1187 1199 1216 1264 1266 1287 1312 1320 1344 1353 1359 1406 1421 1425 1429 1438 2878 2892 2901 2929 2934 2955 2959 2966 2982 3004 3016 3020 3022 3060 3076", "to_the_nearest_spectators_Å": ["H22–H(l) 2.23", "C15–H(l) 2.55", "C6–H(l) 2.60"], "structure_Å": "Ir1 0.00 0.00 0.91; C2 3.18 0.97 2.87; H3 2.59 1.79 2.44; H4 2.73 0.72 3.85; H5 4.20 1.32 3.04; C6 3.13 -0.27 2.01; C7 1.78 -0.97 1.85; H8 1.45 -1.12 2.89; C9 2.17 -2.33 1.32; H10 1.45 -3.14 1.50; C11 3.59 -2.61 1.78; H12 3.75 -3.43 2.49; C13 4.15 -1.28 2.10; H14 5.06 -1.16 2.69; C15 -2.88 0.35 2.08; H16 -3.71 0.94 2.50; C17 -1.54 0.77 2.51; H18 -1.37 1.83 2.68; C19 -0.58 -0.16 3.00; H20 0.23 0.30 3.57; C21 -0.98 -1.56 3.45; H22 -0.37 -2.32 2.93; H23 -0.73 -1.66 4.52; C24 -2.46 -1.85 3.24; H25 -2.64 -2.93 3.17; H26 -3.03 -1.49 4.12; C27 -3.05 -1.14 2.02; H28 -4.12 -1.40 1.92; Ir(s) -0.45 1.50 -1.40; Ir(s) 0.08 -1.21 -1.41; Ir(s) 1.94 0.62 -0.75; Ir(s) -2.65 1.02 0.07; Ir(s) -2.16 -1.62 0.11; Ir(s) 4.31 -0.26 0.11; Ir(s) 2.50 -2.12 -0.76; Ir(s) 4.87 -3.00 0.08; H(l) -1.35 -2.95 1.03; H(l) -2.44 2.61 0.97; H(l) 4.90 1.24 0.83"}, "doubts": ["Some of these results are doubtful; see the notes after them."], "notes_on_the_results": {"doubts": ["Ir(MeCp)(chd)* has a ring that lies on the surface, and holds its Ir by only one carbon, so it's well on the way to splitting.", "Ir(MeCp)(chd)* on the clean face has a ring that lies on the slab, and holds its Ir by only one carbon, so it's well on the way to splitting.", "In rev-vdW-DF2 1 of 4 starts of Ir(MeCp)(chd)* on the clean face didn't stay as they were. The lowest of those became Ir(chd)* + (MeCp)*, 0.50 eV above the given state, which may be short-lived."]}, "run_times": ["a search for a fragment's layers with the learned potential PET-MAD (163 atoms): 3,599 s on 16 vCPUs (AMD EPYC).", "anneals by molecular dynamics, and relaxations with a learned potential, and not DFT (130 atoms): 64 s on one shared H100.", "relaxations with a learned potential, and not DFT, 2 runs (130 to 158 atoms): 1 to 3 s each on one shared H100.", "rev-vdW-DF2 relaxation of a slab in our DFT code, 8 runs (130 to 158 atoms): 131 to 2,530 s each on 16 vCPUs (AMD EPYC, Intel Xeon).", "rev-vdW-DF2 single point on a slab in our DFT code, with a search for lower electronic states, 8 runs (130 to 158 atoms): 92 to 1,164 s each on 16 vCPUs (AMD EPYC, Intel Xeon).", "a search for a fragment's poses with the learned potential PET-MAD (148 atoms): 3,500 s on 16 vCPUs (Intel Xeon).", "a search for a fragment's poses among spectators with the learned potential PET-MAD (158 atoms): 1,722 s on 16 vCPUs (AMD EPYC).", "r²SCAN+rVV10 single point on a slab in our DFT code, with a search for lower electronic states, 4 runs (130 to 158 atoms): 235 to 428 s each on 16 vCPUs (AMD EPYC).", "optB88-vdW single point on a slab in our DFT code, with a search for lower electronic states, 4 runs (130 to 158 atoms): 80 to 495 s each on 16 vCPUs (AMD EPYC, Intel Xeon).", "RPBE single point on a slab in our DFT code, with a search for lower electronic states, 4 runs (130 to 158 atoms): 65 to 313 s each on 16 vCPUs (AMD EPYC, Intel Xeon).", "rev-vdW-DF2 force constants of an adsorbate by finite differences in our DFT code, 5 runs (158 atoms): 1,338 to 2,526 s each on 16 vCPUs (AMD EPYC, Intel Xeon).", "rev-vdW-DF2 relaxation with a molecule's height held in our DFT code, with the learned potential PET-MAD choosing the steps, 2 runs (158 atoms): 1,162 to 5,289 s each on 16 vCPUs (AMD EPYC, Intel Xeon)."]}